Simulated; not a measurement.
{"formula": "CdGeP2", "space_group": "I-42d", "property": "the gap and the moments in a hybrid functional", "method": {"name": "a hybrid functional, starting from the crystal as relaxed in r²SCAN", "program": "dft", "settings": {"hybrid": "r2SCANh"}, "run_in": "r²SCANh", "as_run": ["The DFT code calculated the crystal as relaxed in r²SCAN, with no atom moved, in r²SCANh, which has 10% exact exchange at every range, with the rest of exchange and correlation from r²SCAN."], "in_general": "Bands and any moments are made self-consistent in the hybrid from the ground state's magnetic order, with atoms held and without spin–orbit coupling. The less a crystal screens, the more exact exchange it needs. In our tests against 125 nonmagnetic solids' measured gaps, HSE06 was mostly nearer where PBE0 gave under 5 eV, which averaged 0.5 too wide. PBE0 was nearer above. Beyond 6.5 eV both fell short. The DFT code gives the levels and the moments, and our own scripts find the band edges among them."}, "notes": ["The DFT code calculated the crystal as relaxed in r²SCAN, with no atom moved, in r²SCANh, which has 10% exact exchange at every range, with the rest of exchange and correlation from r²SCAN."], "values": {"band_gap_by_r²SCANh_in_eV": 1.74}, "structure": {"cell": {"a": 5.76, "c": 10.828}, "sites": [["Cd", "4a", 0, 0, 0], ["Ge", "4b", 0, 0, 0.5], ["P", "8d", 0.2834, 0.25, 0.125]], "relaxed_in": "r²SCAN", "starting_structure": "a measured one from the Crystallography Open Database"}, "notes_on_the_results": {"notes": ["Band gap (r²SCANh): 1.74 eV, direct, at Γ. r²SCAN's own gap is 1.25 eV, and direct."]}, "run_times": {"this_calculation": ["r²SCANh single point with band energies (8 atoms, 75 k-points, bands at 3 k-points): 26 s on 16 vCPUs (AMD EPYC)."]}}